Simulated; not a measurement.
{"formula": "In4SnBi4", "space_group": "I4/m", "property": "Bader charges", "method": {"name": "r²SCAN+rVV10, with Bader's analysis of the density", "program": "our DFT code", "known_error": "In our tests on over 100 crystals, our DFT code's and VASP's mean charges of an element differed by 0.01 e in the median, and by about 0.3 e at most, in perchlorates, where our DFT code's match a calculation with all the electrons."}, "notes": ["A Bader charge is not an oxidation state: in a salt it's usually smaller, and in an alloy it also counts how the atoms share the space.", "Our own script averages the atoms' charges, and gives any maximum of the density on a bond between two like atoms of a non-metal or metalloid to those atoms.", "Electrons between the atoms, as in an electride, count as an atom's unless the density has a maximum there.", "The values leave out spin–orbit coupling."], "caution": "The crystal's structure or ground state is in some doubt; see the notes after the results.", "values": {"mean_charges_e": {"In": 0.16, "Sn": -0.08, "Bi": -0.14}, "mean_basin_volumes_Å3": {"In": 25.3, "Sn": 28.0, "Bi": 32.2}}, "structure": {"cell": {"a": 10.887, "c": 4.357}, "sites": [["In", "8h", 0.3313, 0.3488, 0], ["Sn", "2a", 0, 0, 0], ["Bi", "8h", 0.0408, 0.3237, 0]], "relaxed_in": "r²SCAN+rVV10", "starting_structure": "a calculated one from the Alexandria database"}, "ground_state": {"method": "r²SCAN+rVV10", "program": "our DFT code", "energy_above_hull_meV_per_atom": 131, "magnetic_order": "none"}, "notes_on_the_results": {"notes": ["The remaining notes are on the crystal's structure and ground state.", "Started from a learned potential's guess instead, DFT relaxes the crystal into another form, with space group I4/m and 29.19 Å³ per atom, which is 8 meV per atom lower, and which the energy above the hull doesn't count."]}, "run_times": {"this_property": ["Our DFT code, r²SCAN+rVV10 single point with Bader charges (9 atoms, 375 k-points): 10 s on 16 vCPUs (AMD EPYC)."]}}